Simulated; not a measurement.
{"material": "amorphous Nb₀.₈Ta₀.₂O₂.₅ on GaN", "family": "amorphous insulators on GaN and silicon carbide", "design": {"channel": "GaN", "host": "Nb", "guest": "Ta", "share": 0.2, "nitrogen": 0}, "what": "one periodic stack of amorphous Nb₀.₈Ta₀.₂O₂.₅ and GaN(0001), with two interfaces", "formula": "Ga120Nb24Ta6H18N120O84", "method": "Quenched from the melt with the learned potential PET-MAD, and partly relaxed in r²SCAN with the channel's inner planes held. The barriers use this stack's line-up, HSE06 edges for the channel, and dielectric-dependent PBE0 edges for the vibrating glass. The channel is two mirrored halves, whose backs are capped with hydrogen and face each other across a gap.", "check_against_measurements": {"summary": "Barriers for holes were compared with 18 photoemission values from three groups, mostly of simple oxides on GaN. A change of insulator within one group's values was 0.63 eV off, against 1.03 eV for predicting no change, but among the metal oxides alone it was hardly better than predicting no change. Barriers for electrons failed the same check (1.6 eV off, no better than no change), and oxynitrides, the interface's own dipole and the other properties are unchecked.", "properties": {"barrier for holes": {"bar": "missed, with an error in a change of 0.63 eV, where 0.5 was allowed and predicting no change gives 1.03", "least_change_taken_as_resolved": "0.65 eV"}}, "failed": {"barrier for electrons": "an error in a change of 1.63 eV, against a bar of 0.50 and 1.60 for predicting no change"}}, "known_limit": "Against 12 measured cases on GaN and SiC, ten of this method's conduction edges were within about 0.8 eV, as often high as low. MgO's was about 3 eV too low, and that of an oxide of Al and Ti 1.5 eV too high. So a change in the barrier for electrons between insulators was no better than predicting none.", "caveats": ["By our own rule, a cell is partly crystallised if its cations' strongest Bragg peak is over half a perfect crystal's. Glassy ones have 0.15 to 0.4 of it, and some lie between.", "The hybrid's gaps of these glasses can miss those of real films by about 2 eV either way. Silica's is 9.9 eV against a measured 8.9 (Afanas'ev and Stesmans, 2000), and MgO's barriers on GaN are 2.3 eV for holes and 0.1 for electrons, against a measured 1.2 and 2.8 (Supardan and colleagues, 2019)."], "quench_ps": 14.1, "partly_crystallised": false, "strongest_bragg_peak_of_the_cations": 0.246, "barriers_ev": {"electrons": 0.884, "holes": 1.089}, "r2scan_gap_at_one_k_point_ev": 2.239, "largest_force_left_ev_angstrom": 0.118, "structure_from_learned_potential": {"lattice_angstrom": [[9.567, 5.524, 0.0], [-9.567, 5.524, 0.0], [0.0, 0.0, 48.885]], "sites_fractional": [["Ga", 0.0056, 0.5039, 0.5727], ["Ga", 0.1716, 0.8348, 0.5749], ["Ga", 0.0064, 0.0005, 0.5748], ["Ga", 0.1726, 0.3355, 0.5744], ["Ga", 0.3356, 0.6697, 0.5753], ["Ga", 0.34, 0.1703, 0.573], ["Ga", 0.5081, 0.5038, 0.573], ["Ga", 0.6704, 0.8314, 0.5738], ["Ga", 0.5033, 0.0021, 0.5722], ["Ga", 0.6738, 0.3373, 0.574], ["Ga", 0.8372, 0.6673, 0.5746], ["Ga", 0.8379, 0.168, 0.5736], ["N", 0.1724, 0.6704, 0.5605], ["N", 0.3365, 0.0018, 0.561], ["N", 0.1709, 0.1686, 0.5608], ["N", 0.3389, 0.5045, 0.5615], ["N", 0.5038, 0.8332, 0.561], ["N", 0.5079, 0.3374, 0.5602], ["N", 0.6728, 0.6694, 0.5605], ["N", 0.8378, 0.9995, 0.5613], ["N", 0.6716, 0.1696, 0.5606], ["N", 0.8382, 0.5032, 0.56], ["N", 0.0042, 0.8325, 0.5612], ["N", 0.0051, 0.3342, 0.5616], ["Ga", 0.1678, 0.6677, 0.5209], ["Ga", 0.3331, 0.9998, 0.5209], ["Ga", 0.1668, 0.1667, 0.521], ["Ga", 0.334, 0.501, 0.5213], ["Ga", 0.5002, 0.8325, 0.521], ["Ga", 0.5015, 0.334, 0.5206], ["Ga", 0.6679, 0.6672, 0.5207], ["Ga", 0.8342, 0.9996, 0.5212], ["Ga", 0.6675, 0.1676, 0.5208], ["Ga", 0.8337, 0.5007, 0.5207], ["Ga", 0.0005, 0.8329, 0.5214], ["Ga", 0.0008, 0.3334, 0.5211], ["N", 0.0, 0.5, 0.5077], ["N", 0.1667, 0.8333, 0.5077], ["N", 0.0, 0.0, 0.5077], ["N", 0.1667, 0.3333, 0.5077], ["N", 0.3333, 0.6667, 0.5077], ["N", 0.3333, 0.1667, 0.5077], ["N", 0.5, 0.5, 0.5077], ["N", 0.6667, 0.8333, 0.5077], ["N", 0.5, 0.0, 0.5077], ["N", 0.6667, 0.3333, 0.5077], ["N", 0.8333, 0.6667, 0.5077], ["N", 0.8333, 0.1667, 0.5077], ["Ga", 0.0, 0.5, 0.4677], ["Ga", 0.1667, 0.8333, 0.4677], ["Ga", 0.0, 0.0, 0.4677], ["Ga", 0.1667, 0.3333, 0.4677], ["Ga", 0.3333, 0.6667, 0.4677], ["Ga", 0.3333, 0.1667, 0.4677], ["Ga", 0.5, 0.5, 0.4677], ["Ga", 0.6667, 0.8333, 0.4677], ["Ga", 0.5, 0.0, 0.4677], ["Ga", 0.6667, 0.3333, 0.4677], ["Ga", 0.8333, 0.6667, 0.4677], ["Ga", 0.8333, 0.1667, 0.4677], ["N", 0.1667, 0.6667, 0.4546], ["N", 0.3333, 1.0, 0.4546], ["N", 0.1667, 0.1667, 0.4546], ["N", 0.3333, 0.5, 0.4546], ["N", 0.5, 0.8333, 0.4546], ["N", 0.5, 0.3333, 0.4546], ["N", 0.6667, 0.6667, 0.4546], ["N", 0.8333, 1.0, 0.4546], ["N", 0.6667, 0.1667, 0.4546], ["N", 0.8333, 0.5, 0.4546], ["N", 0.0, 0.8333, 0.4546], ["N", 1.0, 0.3333, 0.4546], ["Ga", 0.1667, 0.6667, 0.4146], ["Ga", 0.3333, 1.0, 0.4146], ["Ga", 0.1667, 0.1667, 0.4146], ["Ga", 0.3333, 0.5, 0.4146], ["Ga", 0.5, 0.8333, 0.4146], ["Ga", 0.5, 0.3333, 0.4146], ["Ga", 0.6667, 0.6667, 0.4146], ["Ga", 0.8333, 1.0, 0.4146], ["Ga", 0.6667, 0.1667, 0.4146], ["Ga", 0.8333, 0.5, 0.4146], ["Ga", 0.0, 0.8333, 0.4146], ["Ga", 1.0, 0.3333, 0.4146], ["N", 0.0, 0.5, 0.4015], ["N", 0.1667, 0.8333, 0.4015], ["N", 0.0, 0.0, 0.4015], ["N", 0.1667, 0.3333, 0.4015], ["N", 0.3333, 0.6667, 0.4015], ["N", 0.3333, 0.1667, 0.4015], ["N", 0.5, 0.5, 0.4015], ["N", 0.6667, 0.8333, 0.4015], ["N", 0.5, 0.0, 0.4015], ["N", 0.6667, 0.3333, 0.4015], ["N", 0.8333, 0.6667, 0.4015], ["N", 0.8333, 0.1667, 0.4015], ["Ga", 0.0, 0.5, 0.3614], ["Ga", 0.1667, 0.8333, 0.3614], ["Ga", 0.0, 0.0, 0.3614], ["Ga", 0.1667, 0.3333, 0.3614], ["Ga", 0.3333, 0.6667, 0.3614], ["Ga", 0.3333, 0.1667, 0.3614], ["Ga", 0.5, 0.5, 0.3614], ["Ga", 0.6667, 0.8333, 0.3614], ["Ga", 0.5, 0.0, 0.3614], ["Ga", 0.6667, 0.3333, 0.3614], ["Ga", 0.8333, 0.6667, 0.3614], ["Ga", 0.8333, 0.1667, 0.3614], ["N", 0.1667, 0.6667, 0.3483], ["N", 0.3333, 1.0, 0.3483], ["N", 0.1667, 0.1667, 0.3483], ["N", 0.3333, 0.5, 0.3483], ["N", 0.5, 0.8333, 0.3483], ["N", 0.5, 0.3333, 0.3483], ["N", 0.6667, 0.6667, 0.3483], ["N", 0.8333, 1.0, 0.3483], ["N", 0.6667, 0.1667, 0.3483], ["N", 0.8333, 0.5, 0.3483], ["N", 0.0, 0.8333, 0.3483], ["N", 1.0, 0.3333, 0.3483], ["H", 0.3333, 1.0, 0.3275], ["H", 0.1667, 0.1667, 0.3275], ["H", 0.3333, 0.5, 0.3275], ["H", 0.5, 0.8333, 0.3275], ["H", 0.6667, 0.6667, 0.3275], ["H", 0.6667, 0.1667, 0.3275], ["H", 0.8333, 0.5, 0.3275], ["H", 0.0, 0.8333, 0.3275], ["H", 1.0, 0.3333, 0.3275], ["Ga", 0.995, 0.5011, 0.9998], ["Ga", 0.165, 0.834, 0.0066], ["Ga", 0.9979, 0.0063, 0.0003], ["Ga", 0.1686, 0.3381, 0.0002], ["Ga", 0.334, 0.6673, 0.0012], ["Ga", 0.3281, 0.1692, 0.9994], ["Ga", 0.4987, 0.5032, 0.9997], ["Ga", 0.6677, 0.834, 0.0003], ["Ga", 0.5019, 0.0053, 0.0001], ["Ga", 0.6661, 0.3339, 0.0003], ["Ga", 0.8269, 0.6628, 0.0003], ["Ga", 0.829, 0.1651, 0.9999], ["N", 0.1653, 0.667, 0.0134], ["N", 0.3316, 0.0026, 0.0129], ["N", 0.1639, 0.1695, 0.0141], ["N", 0.333, 0.5014, 0.0142], ["N", 0.5001, 0.8369, 0.0124], ["N", 0.4974, 0.3338, 0.012], ["N", 0.6644, 0.667, 0.014], ["N", 0.8314, 0.001, 0.014], ["N", 0.6661, 0.169, 0.0143], ["N", 0.8304, 0.5005, 0.0143], ["N", 0.9967, 0.8348, 0.0118], ["N", 0.9984, 0.3348, 0.0118], ["Ga", 0.1664, 0.6648, 0.0539], ["Ga", 0.3352, 0.0024, 0.0536], ["Ga", 0.1665, 0.1674, 0.0533], ["Ga", 0.3336, 0.4995, 0.0535], ["Ga", 0.5008, 0.8342, 0.0528], ["Ga", 0.5002, 0.3339, 0.0525], ["Ga", 0.6659, 0.6665, 0.0533], ["Ga", 0.8328, 0.0003, 0.0533], ["Ga", 0.6674, 0.1675, 0.0534], ["Ga", 0.8327, 0.4997, 0.0534], ["Ga", 0.9975, 0.8335, 0.0534], ["Ga", 0.9997, 0.333, 0.0525], ["N", 0.0, 0.5, 0.0662], ["N", 0.1667, 0.8333, 0.0662], ["N", 0.0, 0.0, 0.0662], ["N", 0.1667, 0.3333, 0.0662], ["N", 0.3333, 0.6667, 0.0662], ["N", 0.3333, 0.1667, 0.0662], ["N", 0.5, 0.5, 0.0662], ["N", 0.6667, 0.8333, 0.0662], ["N", 0.5, 0.0, 0.0662], ["N", 0.6667, 0.3333, 0.0662], ["N", 0.8333, 0.6667, 0.0662], ["N", 0.8333, 0.1667, 0.0662], ["Ga", 0.0, 0.5, 0.1063], ["Ga", 0.1667, 0.8333, 0.1063], ["Ga", 0.0, 0.0, 0.1063], ["Ga", 0.1667, 0.3333, 0.1063], ["Ga", 0.3333, 0.6667, 0.1063], ["Ga", 0.3333, 0.1667, 0.1063], ["Ga", 0.5, 0.5, 0.1063], ["Ga", 0.6667, 0.8333, 0.1063], ["Ga", 0.5, 0.0, 0.1063], ["Ga", 0.6667, 0.3333, 0.1063], ["Ga", 0.8333, 0.6667, 0.1063], ["Ga", 0.8333, 0.1667, 0.1063], ["N", 0.1667, 0.6667, 0.1194], ["N", 0.3333, 1.0, 0.1194], ["N", 0.1667, 0.1667, 0.1194], ["N", 0.3333, 0.5, 0.1194], ["N", 0.5, 0.8333, 0.1194], ["N", 0.5, 0.3333, 0.1194], ["N", 0.6667, 0.6667, 0.1194], ["N", 0.8333, 1.0, 0.1194], ["N", 0.6667, 0.1667, 0.1194], ["N", 0.8333, 0.5, 0.1194], ["N", 0.0, 0.8333, 0.1194], ["N", 1.0, 0.3333, 0.1194], ["Ga", 0.1667, 0.6667, 0.1594], ["Ga", 0.3333, 1.0, 0.1594], ["Ga", 0.1667, 0.1667, 0.1594], ["Ga", 0.3333, 0.5, 0.1594], ["Ga", 0.5, 0.8333, 0.1594], ["Ga", 0.5, 0.3333, 0.1594], ["Ga", 0.6667, 0.6667, 0.1594], ["Ga", 0.8333, 1.0, 0.1594], ["Ga", 0.6667, 0.1667, 0.1594], ["Ga", 0.8333, 0.5, 0.1594], ["Ga", 0.0, 0.8333, 0.1594], ["Ga", 1.0, 0.3333, 0.1594], ["N", 0.0, 0.5, 0.1725], ["N", 0.1667, 0.8333, 0.1725], ["N", 0.0, 0.0, 0.1725], ["N", 0.1667, 0.3333, 0.1725], ["N", 0.3333, 0.6667, 0.1725], ["N", 0.3333, 0.1667, 0.1725], ["N", 0.5, 0.5, 0.1725], ["N", 0.6667, 0.8333, 0.1725], ["N", 0.5, 0.0, 0.1725], ["N", 0.6667, 0.3333, 0.1725], ["N", 0.8333, 0.6667, 0.1725], ["N", 0.8333, 0.1667, 0.1725], ["Ga", 0.0, 0.5, 0.2125], ["Ga", 0.1667, 0.8333, 0.2125], ["Ga", 0.0, 0.0, 0.2125], ["Ga", 0.1667, 0.3333, 0.2125], ["Ga", 0.3333, 0.6667, 0.2125], ["Ga", 0.3333, 0.1667, 0.2125], ["Ga", 0.5, 0.5, 0.2125], ["Ga", 0.6667, 0.8333, 0.2125], ["Ga", 0.5, 0.0, 0.2125], ["Ga", 0.6667, 0.3333, 0.2125], ["Ga", 0.8333, 0.6667, 0.2125], ["Ga", 0.8333, 0.1667, 0.2125], ["N", 0.1667, 0.6667, 0.2256], ["N", 0.3333, 1.0, 0.2256], ["N", 0.1667, 0.1667, 0.2256], ["N", 0.3333, 0.5, 0.2256], ["N", 0.5, 0.8333, 0.2256], ["N", 0.5, 0.3333, 0.2256], ["N", 0.6667, 0.6667, 0.2256], ["N", 0.8333, 1.0, 0.2256], ["N", 0.6667, 0.1667, 0.2256], ["N", 0.8333, 0.5, 0.2256], ["N", 0.0, 0.8333, 0.2256], ["N", 1.0, 0.3333, 0.2256], ["H", 0.3333, 1.0, 0.2465], ["H", 0.1667, 0.1667, 0.2465], ["H", 0.3333, 0.5, 0.2465], ["H", 0.5, 0.8333, 0.2465], ["H", 0.6667, 0.6667, 0.2465], ["H", 0.6667, 0.1667, 0.2465], ["H", 0.8333, 0.5, 0.2465], ["H", 0.0, 0.8333, 0.2465], ["H", 1.0, 0.3333, 0.2465], ["O", 0.6989, 0.8302, 0.9635], ["Ta", 0.9609, 0.6617, 0.7318], ["Nb", 0.7772, 0.8337, 0.6942], ["O", 0.2356, 0.2121, 0.7162], ["Ta", 0.2313, 0.73, 0.6401], ["O", 0.4944, 0.2055, 0.7481], ["O", 0.6868, 0.3318, 0.9629], ["O", 0.2412, 0.1182, 0.7698], ["O", 0.1361, 0.425, 0.864], ["O", 0.9947, 0.1277, 0.7465], ["O", 0.793, 0.8316, 0.9183], ["O", 0.1573, 0.3416, 0.6834], ["O", 0.4173, 0.7805, 0.7134], ["O", 0.7996, 0.3287, 0.9203], ["O", 0.0282, 0.9888, 0.6113], ["O", 0.4554, 0.4824, 0.6585], ["O", 0.2048, 0.3439, 0.6119], ["O", 0.3776, 0.9947, 0.7098], ["Nb", 0.6472, 0.1584, 0.938], ["O", 0.6361, 0.1503, 0.7065], ["O", 0.9956, 0.041, 0.9632], ["O", 0.3228, 0.689, 0.6128], ["O", 0.6173, 0.7162, 0.6725], ["Nb", 0.8192, 0.9989, 0.9355], ["Nb", 0.3467, 0.3333, 0.6297], ["O", 0.1818, 0.571, 0.6634], ["O", 0.2586, 0.8873, 0.9076], ["Nb", 0.3605, 0.3674, 0.6926], ["Nb", 0.3306, 0.5308, 0.9374], ["O", 0.9505, 0.0135, 0.6905], ["O", 0.0674, 0.1446, 0.862], ["Nb", 0.3071, 0.8527, 0.841], ["O", 0.3869, 0.5138, 0.7173], ["O", 0.3772, 0.8603, 0.6628], ["O", 0.3702, 0.2598, 0.8778], ["O", 0.9185, 0.2491, 0.702], ["Nb", 0.0993, 0.15, 0.7779], ["O", 0.2345, 0.5946, 0.9141], ["Ta", 0.6654, 0.6616, 0.937], ["O", 0.8462, 0.8055, 0.6561], ["Nb", 0.6255, 0.2994, 0.7229], ["O", 0.3244, 0.6458, 0.9643], ["O", 0.6787, 0.024, 0.9191], ["O", 0.5114, 0.0464, 0.9638], ["Nb", 0.6664, 0.9906, 0.6264], ["O", 0.4998, 0.6325, 0.9178], ["Ta", 0.5815, 0.8544, 0.8457], ["O", 0.6988, 0.5313, 0.9191], ["Nb", 0.6576, 0.6303, 0.6418], ["O", 0.825, 0.6577, 0.6128], ["O", 0.8229, 0.1382, 0.6114], ["Nb", 0.1795, 0.7138, 0.7801], ["O", 0.376, 0.2089, 0.6096], ["O", 0.9799, 0.1376, 0.9197], ["O", 0.2491, 0.3518, 0.9133], ["O", 0.9765, 0.5247, 0.9638], ["Nb", 0.2973, 0.6145, 0.7325], ["O", 0.5232, 0.5097, 0.6112], ["O", 0.2857, 0.3764, 0.8355], ["O", 0.5592, 0.6884, 0.8462], ["O", 0.7856, 0.4683, 0.7358], ["Nb", 0.1636, 0.7023, 0.8991], ["O", 0.1482, 0.5716, 0.8101], ["Nb", 0.0303, 0.863, 0.6378], ["O", 0.653, 0.009, 0.6633], ["O", 0.1566, 0.3288, 0.7897], ["O", 0.7681, 0.9785, 0.8645], ["O", 0.4422, 0.8525, 0.8184], ["Nb", 0.0359, 0.4392, 0.6868], ["O", 0.8355, 0.7328, 0.7173], ["O", 0.0982, 0.8802, 0.7336], ["O", 0.1448, 0.9594, 0.6632], ["Nb", 0.1338, 0.4122, 0.8249], ["O", 0.1826, 0.8407, 0.613], ["O", 0.1525, 0.7016, 0.8614], ["O", 0.4359, 0.8441, 0.8694], ["O", 0.7933, 0.1313, 0.963], ["O", 0.9928, 0.5786, 0.7014], ["Nb", 0.3476, 0.0928, 0.8922], ["O", 0.3176, 0.9099, 0.766], ["O", 0.524, 0.0002, 0.6099], ["O", 0.7183, 0.5215, 0.6567], ["Nb", 0.8613, 0.4944, 0.6329], ["O", 0.0286, 0.6825, 0.6491], ["Nb", 0.2844, 0.0105, 0.741], ["O", 0.7229, 0.9707, 0.8146], ["O", 0.678, 0.9119, 0.7092], ["O", 0.6622, 0.8236, 0.6133], ["O", 0.3159, 0.6463, 0.7695], ["O", 0.1964, 0.3551, 0.9622], ["Ta", 0.5155, 0.951, 0.6941], ["O", 0.5113, 0.1516, 0.9115], ["O", 0.942, 0.26, 0.8268], ["O", 0.989, 0.6548, 0.7716], ["Nb", 0.2213, 0.3052, 0.871], ["O", 0.1614, 0.6906, 0.7389], ["O", 0.3367, 0.0229, 0.8559], ["Ta", 0.8372, 0.495, 0.9377], ["O", 0.797, 0.6332, 0.9633], ["O", 0.2867, 0.2316, 0.6616], ["Nb", 0.1575, 0.1806, 0.9395], ["O", 0.72, 0.3618, 0.6108], ["O", 0.0113, 0.5234, 0.6099], ["Nb", 0.8832, 0.0697, 0.8342], ["O", 0.9986, 0.0369, 0.8079], ["O", 0.5251, 0.3572, 0.7007], ["O", 0.4993, 0.5329, 0.9624], ["O", 0.1861, 0.8259, 0.8109], ["O", 0.1941, 0.0811, 0.9125], ["O", 0.8863, 0.3898, 0.6606], ["Nb", 0.0416, 0.1819, 0.708], ["O", 0.2824, 0.1632, 0.9633], ["O", 0.984, 0.6276, 0.9131], ["O", 0.1248, 0.4598, 0.7241]]}, "structure_after_r2scan": {"lattice_angstrom": [[9.567, 5.524, 0.0], [-9.567, 5.524, 0.0], [0.0, 0.0, 48.885]], "sites_fractional": [["Ga", 0.0019, 0.5017, 0.5734], ["Ga", 0.1655, 0.8307, 0.5751], ["Ga", 0.0015, 0.9966, 0.5748], ["Ga", 0.1679, 0.3317, 0.574], ["Ga", 0.331, 0.6659, 0.5749], ["Ga", 0.3363, 0.1672, 0.5725], ["Ga", 0.5026, 0.5002, 0.5728], ["Ga", 0.6659, 0.8283, 0.5736], ["Ga", 0.4989, 0.9984, 0.5721], ["Ga", 0.6696, 0.3341, 0.5729], ["Ga", 0.8317, 0.6635, 0.5745], ["Ga", 0.8322, 0.1633, 0.5743], ["N", 0.168, 0.6675, 0.5604], ["N", 0.3317, 0.9976, 0.561], ["N", 0.1667, 0.1647, 0.5608], ["N", 0.3342, 0.5009, 0.5612], ["N", 0.4995, 0.8299, 0.5608], ["N", 0.5038, 0.3348, 0.5599], ["N", 0.6679, 0.666, 0.5605], ["N", 0.8339, 0.9969, 0.5614], ["N", 0.6674, 0.1657, 0.5605], ["N", 0.8357, 0.5011, 0.56], ["N", 0.9994, 0.8292, 0.5611], ["N", 0.9997, 0.3311, 0.562], ["Ga", 0.1671, 0.6673, 0.521], ["Ga", 0.3324, 0.9991, 0.5209], ["Ga", 0.1662, 0.1662, 0.521], ["Ga", 0.3334, 0.5006, 0.5212], ["Ga", 0.4996, 0.8321, 0.5209], ["Ga", 0.5009, 0.3338, 0.5205], ["Ga", 0.6674, 0.6668, 0.5207], ["Ga", 0.8337, 0.9995, 0.5213], ["Ga", 0.6672, 0.1669, 0.5207], ["Ga", 0.8339, 0.5009, 0.5207], ["Ga", 0.9999, 0.8325, 0.5214], ["Ga", 0.9999, 0.3331, 0.5213], ["N", 0.0, 0.5, 0.5077], ["N", 0.1667, 0.8333, 0.5077], ["N", 0.0, 0.0, 0.5077], ["N", 0.1667, 0.3333, 0.5077], ["N", 0.3333, 0.6667, 0.5077], ["N", 0.3333, 0.1667, 0.5077], ["N", 0.5, 0.5, 0.5077], ["N", 0.6667, 0.8333, 0.5077], ["N", 0.5, 0.0, 0.5077], ["N", 0.6667, 0.3333, 0.5077], ["N", 0.8333, 0.6667, 0.5077], ["N", 0.8333, 0.1667, 0.5077], ["Ga", 0.0, 0.5, 0.4677], ["Ga", 0.1667, 0.8333, 0.4677], ["Ga", 0.0, 0.0, 0.4677], ["Ga", 0.1667, 0.3333, 0.4677], ["Ga", 0.3333, 0.6667, 0.4677], ["Ga", 0.3333, 0.1667, 0.4677], ["Ga", 0.5, 0.5, 0.4677], ["Ga", 0.6667, 0.8333, 0.4677], ["Ga", 0.5, 0.0, 0.4677], ["Ga", 0.6667, 0.3333, 0.4677], ["Ga", 0.8333, 0.6667, 0.4677], ["Ga", 0.8333, 0.1667, 0.4677], ["N", 0.1667, 0.6667, 0.4546], ["N", 0.3333, 1.0, 0.4546], ["N", 0.1667, 0.1667, 0.4546], ["N", 0.3333, 0.5, 0.4546], ["N", 0.5, 0.8333, 0.4546], ["N", 0.5, 0.3333, 0.4546], ["N", 0.6667, 0.6667, 0.4546], ["N", 0.8333, 1.0, 0.4546], ["N", 0.6667, 0.1667, 0.4546], ["N", 0.8333, 0.5, 0.4546], ["N", 0.0, 0.8333, 0.4546], ["N", 1.0, 0.3333, 0.4546], ["Ga", 0.1667, 0.6667, 0.4146], ["Ga", 0.3333, 1.0, 0.4146], ["Ga", 0.1667, 0.1667, 0.4146], ["Ga", 0.3333, 0.5, 0.4146], ["Ga", 0.5, 0.8333, 0.4146], ["Ga", 0.5, 0.3333, 0.4146], ["Ga", 0.6667, 0.6667, 0.4146], ["Ga", 0.8333, 1.0, 0.4146], ["Ga", 0.6667, 0.1667, 0.4146], ["Ga", 0.8333, 0.5, 0.4146], ["Ga", 0.0, 0.8333, 0.4146], ["Ga", 1.0, 0.3333, 0.4146], ["N", 0.0, 0.5, 0.4015], ["N", 0.1667, 0.8333, 0.4015], ["N", 0.0, 0.0, 0.4015], ["N", 0.1667, 0.3333, 0.4015], ["N", 0.3333, 0.6667, 0.4015], ["N", 0.3333, 0.1667, 0.4015], ["N", 0.5, 0.5, 0.4015], ["N", 0.6667, 0.8333, 0.4015], ["N", 0.5, 0.0, 0.4015], ["N", 0.6667, 0.3333, 0.4015], ["N", 0.8333, 0.6667, 0.4015], ["N", 0.8333, 0.1667, 0.4015], ["Ga", 0.0, 0.5, 0.3614], ["Ga", 0.1667, 0.8333, 0.3614], ["Ga", 0.0, 0.0, 0.3614], ["Ga", 0.1667, 0.3333, 0.3614], ["Ga", 0.3333, 0.6667, 0.3614], ["Ga", 0.3333, 0.1667, 0.3614], ["Ga", 0.5, 0.5, 0.3614], ["Ga", 0.6667, 0.8333, 0.3614], ["Ga", 0.5, 0.0, 0.3614], ["Ga", 0.6667, 0.3333, 0.3614], ["Ga", 0.8333, 0.6667, 0.3614], ["Ga", 0.8333, 0.1667, 0.3614], ["N", 0.1667, 0.6667, 0.3483], ["N", 0.3333, 1.0, 0.3483], ["N", 0.1667, 0.1667, 0.3483], ["N", 0.3333, 0.5, 0.3483], ["N", 0.5, 0.8333, 0.3483], ["N", 0.5, 0.3333, 0.3483], ["N", 0.6667, 0.6667, 0.3483], ["N", 0.8333, 1.0, 0.3483], ["N", 0.6667, 0.1667, 0.3483], ["N", 0.8333, 0.5, 0.3483], ["N", 0.0, 0.8333, 0.3483], ["N", 1.0, 0.3333, 0.3483], ["H", 0.3333, 1.0, 0.3275], ["H", 0.1667, 0.1667, 0.3275], ["H", 0.3333, 0.5, 0.3275], ["H", 0.5, 0.8333, 0.3275], ["H", 0.6667, 0.6667, 0.3275], ["H", 0.6667, 0.1667, 0.3275], ["H", 0.8333, 0.5, 0.3275], ["H", 0.0, 0.8333, 0.3275], ["H", 1.0, 0.3333, 0.3275], ["Ga", 0.9958, 0.5002, 1.0], ["Ga", 0.1659, 0.8339, 0.006], ["Ga", 0.9986, 0.0061, 0.0002], ["Ga", 0.1698, 0.338, 0.9999], ["Ga", 0.3351, 0.6669, 0.0004], ["Ga", 0.3291, 0.1687, 0.9992], ["Ga", 0.5001, 0.5031, 0.9992], ["Ga", 0.6689, 0.8338, 0.0], ["Ga", 0.5027, 0.0055, 0.9997], ["Ga", 0.6674, 0.3339, 0.9995], ["Ga", 0.8283, 0.6623, 1.0], ["Ga", 0.8295, 0.165, 0.9996], ["N", 0.1668, 0.667, 0.0131], ["N", 0.3327, 0.0025, 0.0128], ["N", 0.1651, 0.1696, 0.0139], ["N", 0.3347, 0.5016, 0.0139], ["N", 0.5011, 0.8368, 0.0121], ["N", 0.4987, 0.3337, 0.0117], ["N", 0.6659, 0.6668, 0.0138], ["N", 0.8321, 0.001, 0.0139], ["N", 0.6669, 0.1692, 0.0139], ["N", 0.8311, 0.5, 0.0141], ["N", 0.9977, 0.8347, 0.0119], ["N", 0.9996, 0.334, 0.0119], ["Ga", 0.1667, 0.6649, 0.0536], ["Ga", 0.3353, 0.0024, 0.0534], ["Ga", 0.1666, 0.1676, 0.0532], ["Ga", 0.3338, 0.4996, 0.0532], ["Ga", 0.5008, 0.8342, 0.0525], ["Ga", 0.5004, 0.334, 0.0522], ["Ga", 0.666, 0.6664, 0.0531], ["Ga", 0.8328, 0.0003, 0.0532], ["Ga", 0.6674, 0.1676, 0.0531], ["Ga", 0.8324, 0.4995, 0.0532], ["Ga", 0.9975, 0.8334, 0.0533], ["Ga", 0.9998, 0.3327, 0.0524], ["N", 0.0, 0.5, 0.0662], ["N", 0.1667, 0.8333, 0.0662], ["N", 0.0, 0.0, 0.0662], ["N", 0.1667, 0.3333, 0.0662], ["N", 0.3333, 0.6667, 0.0662], ["N", 0.3333, 0.1667, 0.0662], ["N", 0.5, 0.5, 0.0662], ["N", 0.6667, 0.8333, 0.0662], ["N", 0.5, 0.0, 0.0662], ["N", 0.6667, 0.3333, 0.0662], ["N", 0.8333, 0.6667, 0.0662], ["N", 0.8333, 0.1667, 0.0662], ["Ga", 0.0, 0.5, 0.1063], ["Ga", 0.1667, 0.8333, 0.1063], ["Ga", 0.0, 0.0, 0.1063], ["Ga", 0.1667, 0.3333, 0.1063], ["Ga", 0.3333, 0.6667, 0.1063], ["Ga", 0.3333, 0.1667, 0.1063], ["Ga", 0.5, 0.5, 0.1063], ["Ga", 0.6667, 0.8333, 0.1063], ["Ga", 0.5, 0.0, 0.1063], ["Ga", 0.6667, 0.3333, 0.1063], ["Ga", 0.8333, 0.6667, 0.1063], ["Ga", 0.8333, 0.1667, 0.1063], ["N", 0.1667, 0.6667, 0.1194], ["N", 0.3333, 1.0, 0.1194], ["N", 0.1667, 0.1667, 0.1194], ["N", 0.3333, 0.5, 0.1194], ["N", 0.5, 0.8333, 0.1194], ["N", 0.5, 0.3333, 0.1194], ["N", 0.6667, 0.6667, 0.1194], ["N", 0.8333, 1.0, 0.1194], ["N", 0.6667, 0.1667, 0.1194], ["N", 0.8333, 0.5, 0.1194], ["N", 0.0, 0.8333, 0.1194], ["N", 1.0, 0.3333, 0.1194], ["Ga", 0.1667, 0.6667, 0.1594], ["Ga", 0.3333, 1.0, 0.1594], ["Ga", 0.1667, 0.1667, 0.1594], ["Ga", 0.3333, 0.5, 0.1594], ["Ga", 0.5, 0.8333, 0.1594], ["Ga", 0.5, 0.3333, 0.1594], ["Ga", 0.6667, 0.6667, 0.1594], ["Ga", 0.8333, 1.0, 0.1594], ["Ga", 0.6667, 0.1667, 0.1594], ["Ga", 0.8333, 0.5, 0.1594], ["Ga", 0.0, 0.8333, 0.1594], ["Ga", 1.0, 0.3333, 0.1594], ["N", 0.0, 0.5, 0.1725], ["N", 0.1667, 0.8333, 0.1725], ["N", 0.0, 0.0, 0.1725], ["N", 0.1667, 0.3333, 0.1725], ["N", 0.3333, 0.6667, 0.1725], ["N", 0.3333, 0.1667, 0.1725], ["N", 0.5, 0.5, 0.1725], ["N", 0.6667, 0.8333, 0.1725], ["N", 0.5, 0.0, 0.1725], ["N", 0.6667, 0.3333, 0.1725], ["N", 0.8333, 0.6667, 0.1725], ["N", 0.8333, 0.1667, 0.1725], ["Ga", 0.0, 0.5, 0.2125], ["Ga", 0.1667, 0.8333, 0.2125], ["Ga", 0.0, 0.0, 0.2125], ["Ga", 0.1667, 0.3333, 0.2125], ["Ga", 0.3333, 0.6667, 0.2125], ["Ga", 0.3333, 0.1667, 0.2125], ["Ga", 0.5, 0.5, 0.2125], ["Ga", 0.6667, 0.8333, 0.2125], ["Ga", 0.5, 0.0, 0.2125], ["Ga", 0.6667, 0.3333, 0.2125], ["Ga", 0.8333, 0.6667, 0.2125], ["Ga", 0.8333, 0.1667, 0.2125], ["N", 0.1667, 0.6667, 0.2256], ["N", 0.3333, 1.0, 0.2256], ["N", 0.1667, 0.1667, 0.2256], ["N", 0.3333, 0.5, 0.2256], ["N", 0.5, 0.8333, 0.2256], ["N", 0.5, 0.3333, 0.2256], ["N", 0.6667, 0.6667, 0.2256], ["N", 0.8333, 1.0, 0.2256], ["N", 0.6667, 0.1667, 0.2256], ["N", 0.8333, 0.5, 0.2256], ["N", 0.0, 0.8333, 0.2256], ["N", 1.0, 0.3333, 0.2256], ["H", 0.3333, 1.0, 0.2465], ["H", 0.1667, 0.1667, 0.2465], ["H", 0.3333, 0.5, 0.2465], ["H", 0.5, 0.8333, 0.2465], ["H", 0.6667, 0.6667, 0.2465], ["H", 0.6667, 0.1667, 0.2465], ["H", 0.8333, 0.5, 0.2465], ["H", 0.0, 0.8333, 0.2465], ["H", 1.0, 0.3333, 0.2465], ["O", 0.6998, 0.8292, 0.9633], ["Ta", 0.9184, 0.6225, 0.731], ["Nb", 0.7451, 0.8062, 0.6946], ["O", 0.2064, 0.1751, 0.7153], ["Ta", 0.2022, 0.7021, 0.6388], ["O", 0.4545, 0.1753, 0.7486], ["O", 0.6871, 0.3315, 0.9621], ["O", 0.1902, 0.0835, 0.7688], ["O", 0.1272, 0.42, 0.8648], ["O", 0.9646, 0.1136, 0.7473], ["O", 0.7974, 0.8342, 0.9182], ["O", 0.1315, 0.3118, 0.6833], ["O", 0.3777, 0.7503, 0.7124], ["O", 0.8012, 0.3269, 0.9197], ["O", 0.0123, 0.9776, 0.6114], ["O", 0.4381, 0.4579, 0.6591], ["O", 0.1945, 0.3341, 0.6113], ["O", 0.341, 0.9709, 0.7079], ["Nb", 0.6458, 0.1592, 0.9374], ["O", 0.6018, 0.1173, 0.7085], ["O", 0.9956, 0.0384, 0.9632], ["O", 0.3064, 0.6741, 0.6122], ["O", 0.5899, 0.6986, 0.6705], ["Nb", 0.8196, 0.9994, 0.9358], ["Nb", 0.3325, 0.3185, 0.6295], ["O", 0.1523, 0.5441, 0.6629], ["O", 0.2629, 0.8854, 0.9072], ["Nb", 0.3322, 0.3385, 0.6921], ["Nb", 0.3364, 0.5285, 0.9368], ["O", 0.9207, 0.9833, 0.6929], ["O", 0.0406, 0.1318, 0.8632], ["Nb", 0.2735, 0.8368, 0.8386], ["O", 0.353, 0.4846, 0.7163], ["O", 0.3445, 0.8322, 0.6623], ["O", 0.3538, 0.2449, 0.8754], ["O", 0.8869, 0.2155, 0.6987], ["Nb", 0.0615, 0.1284, 0.7796], ["O", 0.2435, 0.5884, 0.9126], ["Ta", 0.6724, 0.6621, 0.9367], ["O", 0.8222, 0.7892, 0.6561], ["Nb", 0.5894, 0.2657, 0.7244], ["O", 0.3308, 0.6449, 0.9636], ["O", 0.6793, 0.0244, 0.9189], ["O", 0.5111, 0.045, 0.9633], ["Nb", 0.6505, 0.9781, 0.6271], ["O", 0.5068, 0.6294, 0.9171], ["Ta", 0.5487, 0.8342, 0.8459], ["O", 0.713, 0.5386, 0.9179], ["Nb", 0.6404, 0.6153, 0.6413], ["O", 0.8114, 0.6494, 0.6125], ["O", 0.8064, 0.1263, 0.6118], ["Nb", 0.1456, 0.6913, 0.7783], ["O", 0.3706, 0.2011, 0.6092], ["O", 0.9811, 0.1378, 0.9198], ["O", 0.2518, 0.3463, 0.9132], ["O", 0.9792, 0.5174, 0.9638], ["Nb", 0.2615, 0.5836, 0.7317], ["O", 0.5082, 0.5013, 0.6109], ["O", 0.2576, 0.3515, 0.8352], ["O", 0.5379, 0.676, 0.8399], ["O", 0.7515, 0.4367, 0.7374], ["Nb", 0.1789, 0.7025, 0.8968], ["O", 0.127, 0.5593, 0.8106], ["Nb", 0.0085, 0.849, 0.6379], ["O", 0.6209, 0.9875, 0.6639], ["O", 0.1269, 0.3104, 0.7905], ["O", 0.7335, 0.9497, 0.8654], ["O", 0.4197, 0.8472, 0.8183], ["Nb", 0.0062, 0.4083, 0.6858], ["O", 0.7952, 0.694, 0.7166], ["O", 0.0595, 0.8462, 0.7301], ["O", 0.1196, 0.9439, 0.6636], ["Nb", 0.11, 0.3982, 0.8259], ["O", 0.1605, 0.8235, 0.6132], ["O", 0.1205, 0.6952, 0.8608], ["O", 0.3845, 0.7925, 0.8686], ["O", 0.7942, 0.1324, 0.9628], ["O", 0.9495, 0.5362, 0.7005], ["Nb", 0.343, 0.0869, 0.8916], ["O", 0.2715, 0.8804, 0.7626], ["O", 0.5104, 0.9871, 0.6097], ["O", 0.7011, 0.5049, 0.6562], ["Nb", 0.8454, 0.4825, 0.6334], ["O", 0.004, 0.667, 0.6498], ["Nb", 0.2382, 0.9854, 0.7376], ["O", 0.6912, 0.9734, 0.817], ["O", 0.6415, 0.8779, 0.7092], ["O", 0.6496, 0.8153, 0.6128], ["O", 0.2821, 0.6214, 0.7684], ["O", 0.1982, 0.3533, 0.962], ["Ta", 0.479, 0.9229, 0.6938], ["O", 0.5104, 0.1539, 0.9106], ["O", 0.9188, 0.2506, 0.8296], ["O", 0.9554, 0.6329, 0.771], ["Nb", 0.201, 0.2897, 0.8713], ["O", 0.1198, 0.6525, 0.7377], ["O", 0.3269, 0.0089, 0.8556], ["Ta", 0.8471, 0.4963, 0.9369], ["O", 0.8052, 0.6349, 0.9629], ["O", 0.2628, 0.2097, 0.6603], ["Nb", 0.158, 0.1783, 0.9398], ["O", 0.7121, 0.3561, 0.6095], ["O", 0.0067, 0.5236, 0.6107], ["Nb", 0.8527, 0.0565, 0.8366], ["O", 0.9558, 0.0154, 0.8093], ["O", 0.495, 0.3245, 0.7009], ["O", 0.505, 0.529, 0.9618], ["O", 0.1569, 0.8113, 0.8088], ["O", 0.1908, 0.0762, 0.9124], ["O", 0.8635, 0.3633, 0.6579], ["Nb", 0.013, 0.1559, 0.7087], ["O", 0.2843, 0.1605, 0.9631], ["O", 0.0026, 0.6223, 0.9138], ["O", 0.0896, 0.4234, 0.7234]]}, "definitions": "The barrier for holes is the channel's valence edge less the insulator's, and that for electrons is the insulator's conduction edge less the channel's. By our own rule, the glass's valence edge passes over one filled level for every 20 anions, which in oxides usually puts it 0.2 to 0.7 eV under the highest, and with nitrogen can put it further. Its conduction edge passes over up to as many empty levels that are spread over fewer than ten atoms.", "run_times": ["r²SCAN and HSE06 on the channel's crystal (4 atoms): 11 s on 16 vCPUs (Intel Xeon).", "melt, quench and vibrations of the glass with PET-MAD, 6 runs (105 atoms): 850 to 2,890 s each on 4 vCPUs (AMD EPYC, Intel Xeon).", "r²SCAN relaxation of the glass in the DFT code, 6 runs (105 atoms): 214 to 764 s each on 16 vCPUs (AMD EPYC, Intel Xeon).", "levels of the glass in the DFT code, once with HSE06 and twice with dielectric-dependent PBE0, 6 runs (105 atoms): 308 to 757 s each on 16 vCPUs (AMD EPYC, Intel Xeon).", "melt and quench of the insulator on the channel with PET-MAD, 10 runs (282 atoms): 651 to 2,253 s each on 16 vCPUs (AMD EPYC, Intel Xeon).", "r²SCAN relaxation of the stack in the DFT code, 10 runs (372 atoms): 413 to 1,036 s each on 16 vCPUs (AMD EPYC, Intel Xeon)."]}